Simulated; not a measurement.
{"material": "HfNBr on MoSi₂N₄", "family": "stacked monolayers of unlike semiconductors", "design": {"first": "MoSi2N4", "second": "HfNBr"}, "what": "The band offsets of one monolayer on another. The barrier for an electron is the second sheet's conduction edge less the first's, and for a hole the first's valence edge less the second's. Where a sheet's two faces are of different elements, the one named last faces the other sheet. A polar sheet's free structure may be given either way up. No sheet's stability was tested. Structures are Cartesian, in Å.", "method": "Each free sheet is relaxed in r²SCAN+rVV10 within its structure type, after a rough relaxation in PBEsol. Its band edges against the vacuum are HSE06's, with r²SCAN's shift by spin–orbit coupling. A slightly strained common cell, relaxed in r²SCAN+rVV10, adds the dipole that joining makes. It stands for a twisted or incommensurate stack, on which the spacing and binding depend. The sheets' mixing of states and screening of each other are left out, as are excitons, and an alloy is one ordered cell. All is in VASP, without spin polarisation.", "check_against_measurements": {"summary": "No barrier for electrons was scored against a measurement in this family. Five between dichalcogenides of Mo, W or Pt were missed by 0.07 eV on average (Baranowski 2017, Li 2021, Catanzaro 2023, Zhao 2024, Zhang 2025). The one that was found for another sheet, from MoS₂ into BN, is converted from two measurements for holes that disagree (Xing 2020, Huberich 2026), and the calculation is 1.3 eV under their mean. The barrier for holes failed its check, mostly through doubtful measurements that it missed by up to 2.8 eV, as from WSe₂ into SnS₂ (Zribi 2019). It was 0.4 to 0.5 eV too small into BN from three dichalcogenides (Ulstrup 2019, Sushko 2020, Magorrian 2022), and 0.4 too large from MoSe₂ into PbI₂ (Xiao 2020). From WS₂ into GaS it is 0.97 eV, against 0.58 for stoichiometric GaS and 0.92 for a sulphur-poor film (Lu 2021). The least change below is a guess from those misses. No binding energy was checked.", "properties": {"barrier for electrons": {"bar": "unchecked", "least_change_taken_as_resolved": "0.6 eV"}}, "failed": {"barrier for holes": "an error in a change of 1.12 eV, against a bar of 0.35 and 1.07 for predicting no change, mostly through three doubtful measurements among nine"}}, "caution": "Some of these results are doubtful; see the notes after them.", "first": {"name": "MoSi2N4", "formula": "MoSi2N4", "structure_type": "seven planes, like MoSi₂N₄", "edges_against_the_facing_vacuum_eV": {"r2SCAN": {"valence": -5.444, "conduction": -3.516}, "HSE06": {"valence": -5.892, "conduction": -3.493}, "HSE06_with_spin_orbit_shift": {"valence": -5.893, "conduction": -3.497}}, "edges_in_this_cell's_zone": ["Γ", "K"], "gap_eV": 2.396, "least_direct_gap_eV": 2.538, "vacuum_rise_from_far_to_facing_side_eV": -0.0, "before_relaxing": {"symbols": ["N", "Si", "N", "Mo", "N", "Si", "N"], "cell": [[2.9484, 0.0, 0.0], [-1.4742, 2.553389, 0.0], [0.0, 0.0, 21.283563]], "positions": [[1.4742, 0.85113, 7.0], [0.0, 1.70226, 7.643982], [0.0, 1.70226, 9.463982], [0.0, 0.0, 10.641782], [0.0, 1.70226, 11.819581], [0.0, 1.70226, 13.639581], [1.4742, 0.85113, 14.283563]]}, "relaxed": {"symbols": ["N", "Si", "N", "Mo", "N", "Si", "N"], "cell": [[2.891217, 0.0, 0.0], [-1.445609, 2.503867, 0.0], [0.0, 0.0, 20.957404]], "positions": [[1.445609, 0.834622, 7.0], [0.0, 1.669245, 7.495911], [0.0, 1.669245, 9.231317], [0.0, -0.0, 10.478702], [0.0, 1.669245, 11.726088], [0.0, 1.669245, 13.461494], [1.445609, 0.834622, 13.957404]]}}, "second": {"name": "HfNBr", "formula": "HfNBr", "structure_type": "like β-ZrNCl", "edges_against_the_facing_vacuum_eV": {"r2SCAN": {"valence": -6.532, "conduction": -4.19}, "HSE06": {"valence": -6.974, "conduction": -3.95}, "HSE06_with_spin_orbit_shift": {"valence": -6.949, "conduction": -3.977}}, "edges_in_this_cell's_zone": ["0.17 Å⁻¹ from Γ", "K"], "gap_eV": 2.972, "least_direct_gap_eV": 3.448, "vacuum_rise_from_far_to_facing_side_eV": 0.0, "before_relaxing": {"symbols": ["Br", "Hf", "N", "N", "Hf", "Br"], "cell": [[3.62, 0.0, 0.0], [-1.81, 3.135012, 0.0], [0.0, 0.0, 20.620879]], "positions": [[1.81, 1.045004, 7.0], [0.0, 0.0, 9.010439], [-0.0, 2.090008, 9.460439], [0.0, 0.0, 11.160439], [-0.0, 2.090008, 11.610439], [1.81, 1.045004, 13.620879]]}, "relaxed": {"symbols": ["Br", "Hf", "N", "N", "Hf", "Br"], "cell": [[3.603052, 0.0, 0.0], [-1.801526, 3.120334, 0.0], [0.0, 0.0, 20.526347]], "positions": [[1.801526, 1.040111, 7.0], [0.0, -0.0, 8.972012], [0.0, 2.080223, 9.402258], [0.0, -0.0, 11.124088], [0.0, 2.080223, 11.554334], [1.801526, 1.040111, 13.526347]]}}, "alignment": "type II, with electrons in HfNBr and holes in MoSi₂N₄, 1.95 eV apart", "barriers_from_first_into_second_eV": {"electron": -0.449, "hole": 1.026}, "stack": {"principal_strains": [[-0.0285, -0.0285], [0.0312, 0.0312]], "spacing_A": 3.4, "rigid_binding_meV_per_A2": 17.51, "rise_of_second_sheet_by_the_dipole_eV": 0.031, "before_relaxing": {"symbols": ["N", "Si", "N", "Mo", "N", "Si", "N", "N", "Si", "N", "Mo", "N", "Si", "N", "N", "Si", "N", "Mo", "N", "Si", "N", "N", "Si", "N", "Mo", "N", "Si", "N", "N", "Si", "N", "Mo", "N", "Si", "N", "N", "Si", "N", "Mo", "N", "Si", "N", "N", "Si", "N", "Mo", "N", "Si", "N", "Br", "Hf", "N", "N", "Hf", "Br", "Br", "Hf", "N", "N", "Hf", "Br", "Br", "Hf", "N", "N", "Hf", "Br", "Br", "Hf", "N", "N", "Hf", "Br"], "cell": [[7.431078, 0.0, 0.0], [-3.715538, 6.435504, 0.0], [0.0, 0.0, 30.651751]], "positions": [[3.71554, 2.145169, 7.0], [3.184748, 0.612905, 7.495911], [3.184748, 0.612905, 9.231317], [4.777122, 0.919358, 10.478702], [3.184748, 0.612905, 11.726088], [3.184748, 0.612905, 13.461494], [3.71554, 2.145169, 13.957404], [3.184749, 4.903242, 7.0], [2.653957, 3.370978, 7.495911], [2.653957, 3.370978, 9.231317], [4.246331, 3.677431, 10.478702], [2.653957, 3.370978, 11.726088], [2.653957, 3.370978, 13.461494], [3.184749, 4.903242, 13.957404], [1.061583, 3.064526, 7.0], [0.530791, 1.532263, 7.495911], [0.530791, 1.532263, 9.231317], [2.123165, 1.838715, 10.478702], [0.530791, 1.532263, 11.726088], [0.530791, 1.532263, 13.461494], [1.061583, 3.064526, 13.957404], [6.369496, 1.225811, 7.0], [2.123166, 6.129051, 7.495911], [2.123166, 6.129051, 9.231317], [0.0, 0.0, 10.478702], [2.123166, 6.129051, 11.726088], [2.123166, 6.129051, 13.461494], [6.369496, 1.225811, 13.957404], [0.530792, 5.822599, 7.0], [0.0, 4.290336, 7.495911], [0.0, 4.290336, 9.231317], [1.592375, 4.596788, 10.478702], [0.0, 4.290336, 11.726088], [0.0, 4.290336, 13.461494], [0.530792, 5.822599, 13.957404], [-1.592373, 3.983884, 7.0], [5.307913, 2.451621, 7.495911], [5.307913, 2.451621, 9.231317], [-0.530791, 2.758073, 10.478702], [5.307913, 2.451621, 11.726088], [5.307913, 2.451621, 13.461494], [-1.592373, 3.983884, 13.957404], [1.592374, 0.306453, 7.0], [-2.653956, 5.209694, 7.495911], [-2.653956, 5.209694, 9.231317], [-1.061582, 5.516146, 10.478702], [-2.653956, 5.209694, 11.726088], [-2.653956, 5.209694, 13.461494], [1.592374, 0.306453, 13.957404], [5.883309, 1.242584, 23.651751], [-1.547769, 3.387752, 21.679739], [0.310001, 2.315168, 21.249493], [-1.547769, 3.387752, 19.527663], [0.310001, 2.315168, 19.097417], [5.883309, 1.242584, 17.125404], [2.167769, 1.242584, 23.651751], [2.16777, 3.387752, 21.679739], [4.02554, 2.315168, 21.249493], [2.16777, 3.387752, 19.527663], [4.02554, 2.315168, 19.097417], [2.167769, 1.242584, 17.125404], [4.025539, 4.460336, 23.651751], [0.31, 0.17, 21.679739], [-1.547769, 5.532919, 21.249493], [0.31, 0.17, 19.527663], [-1.547769, 5.532919, 19.097417], [4.025539, 4.460336, 17.125404], [0.31, 4.460336, 23.651751], [4.025539, 0.17, 21.679739], [2.167771, 5.532919, 21.249493], [4.025539, 0.17, 19.527663], [2.167771, 5.532919, 19.097417], [0.31, 4.460336, 17.125404]]}, "relaxed": {"symbols": ["N", "Si", "N", "Mo", "N", "Si", "N", "N", "Si", "N", "Mo", "N", "Si", "N", "N", "Si", "N", "Mo", "N", "Si", "N", "N", "Si", "N", "Mo", "N", "Si", "N", "N", "Si", "N", "Mo", "N", "Si", "N", "N", "Si", "N", "Mo", "N", "Si", "N", "N", "Si", "N", "Mo", "N", "Si", "N", "Br", "Hf", "N", "N", "Hf", "Br", "Br", "Hf", "N", "N", "Hf", "Br", "Br", "Hf", "N", "N", "Hf", "Br", "Br", "Hf", "N", "N", "Hf", "Br"], "cell": [[7.431078, 0.0, 0.0], [-3.715538, 6.435504, 0.0], [0.0, 0.0, 30.850827]], "positions": [[3.715525, 2.145206, 7.001289], [3.185347, 0.612755, 7.532123], [3.185029, 0.612836, 9.262616], [4.777005, 0.919723, 10.534644], [3.184708, 0.613666, 11.808544], [3.185097, 0.613464, 13.539368], [3.716058, 2.14579, 14.073403], [3.184679, 4.903046, 7.000562], [2.653468, 3.370628, 7.531984], [2.653807, 3.370933, 9.262442], [4.246212, 3.677663, 10.53479], [2.654082, 3.370712, 11.808376], [2.653366, 3.370427, 13.539101], [3.183349, 4.904014, 14.066138], [1.061291, 3.064437, 7.0], [0.530861, 1.531931, 7.531926], [0.531066, 1.532498, 9.262011], [2.123439, 1.838865, 10.534531], [0.53202, 1.532722, 11.806245], [0.531955, 1.531784, 13.535877], [1.061618, 3.063352, 14.07174], [6.36926, 1.226124, 7.000495], [2.12345, 6.129428, 7.531905], [2.122909, 6.129304, 9.261976], [0.000122, 6.8e-05, 10.534446], [2.122419, 6.129112, 11.805751], [2.122872, 6.129864, 13.53502], [6.37036, 1.225871, 14.061423], [0.531018, 5.82252, 7.000049], [-6.2e-05, 4.290414, 7.531571], [-0.000111, 4.29048, 9.262219], [1.59216, 4.596716, 10.534882], [7.4e-05, 4.290435, 11.809465], [0.000179, 4.290596, 13.54022], [0.531674, 5.82388, 14.070716], [-1.59243, 3.98429, 7.000081], [5.307773, 2.452375, 7.532037], [5.307858, 2.452115, 9.262585], [-0.530705, 2.758392, 10.535101], [5.307386, 2.452368, 11.807865], [5.308023, 2.453001, 13.538211], [-1.592737, 3.984205, 14.073134], [1.592654, 0.306579, 7.000599], [-2.654336, 5.209871, 7.532044], [-2.653848, 5.209545, 9.262258], [-1.061484, 5.51621, 10.535501], [-2.653854, 5.209122, 11.807551], [-2.654812, 5.209227, 13.538052], [1.591953, 0.305765, 14.067796], [5.883655, 1.242065, 23.850794], [-1.547683, 3.387517, 21.914136], [0.310331, 2.314669, 21.512893], [-1.547028, 3.387981, 19.808472], [0.310068, 2.315435, 19.406978], [5.878843, 1.242063, 17.472028], [2.168106, 1.24202, 23.850788], [2.167899, 3.387489, 21.913873], [4.025579, 2.314651, 21.512751], [2.167814, 3.388413, 19.807791], [4.025684, 2.314923, 19.406808], [2.169127, 1.244498, 17.467504], [4.025749, 4.459809, 23.850793], [0.310182, 0.169693, 21.913899], [-1.54809, 5.532458, 21.51303], [0.310289, 0.170076, 19.807431], [-1.547936, 5.532482, 19.406671], [4.027606, 4.458872, 17.468519], [0.310341, 4.459785, 23.850827], [4.025326, 0.169634, 21.914083], [2.167907, 5.532751, 21.512908], [4.025032, 0.169206, 19.808305], [2.167526, 5.533162, 19.407185], [0.308742, 4.458326, 17.466839]]}}, "notes_on_the_results": {"warnings": ["One barrier is too near zero for this method to settle the type of alignment."]}, "run_times": ["r²SCAN+rVV10 relaxation of a free sheet in VASP, on 11×11 k-points (7 atoms): 274 s on 16 vCPUs (AMD EPYC).", "r²SCAN and HSE06 bands of a free sheet in VASP, on 18×18 k-points, 2 runs (6 to 7 atoms): 652 to 1,938 s each on 16 vCPUs (AMD EPYC).", "r²SCAN bands of a free sheet with spin–orbit coupling in VASP, on 36×36 k-points, 2 runs (6 to 7 atoms): 774 to 865 s each on 16 vCPUs (AMD EPYC).", "r²SCAN+rVV10 relaxation of a free sheet in VASP, on 9×9 k-points (6 atoms): 407 s on 16 vCPUs (AMD EPYC).", "r²SCAN+rVV10 search for the stack's spacing in VASP, on 3×3 k-points (73 atoms): 1,650 s on 16 vCPUs (AMD EPYC).", "r²SCAN+rVV10 relaxation of the stack in VASP, on 3×3 k-points (73 atoms): 3,097 s on 16 vCPUs (AMD EPYC).", "r²SCAN+rVV10 energy and dipole of the stack in VASP, on 3×3 k-points (73 atoms): 852 s on 16 vCPUs (Intel Xeon).", "r²SCAN+rVV10 energy and dipole of the stack's lower sheet in VASP, on 3×3 k-points (49 atoms): 398 s on 16 vCPUs (Intel Xeon).", "r²SCAN+rVV10 energy and dipole of the stack's upper sheet in VASP, on 3×3 k-points (24 atoms): 331 s on 16 vCPUs (Intel Xeon)."]}